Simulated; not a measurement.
{"formula": "ZrAu6Zn5", "space_group": "Cmmm", "property": "plasma frequency and Fermi velocity", "method": {"name": "r²SCAN", "program": "The DFT code and BoltzTraP2 26.3.1", "known_error": "In our tests on 28 metals, its plasma frequencies missed the measured ones by 13% in the median and were mostly too high, most of all in the magnets Fe and FeSn, at 1.7 and 2.6 times the measured."}, "notes": ["BoltzTraP2 interpolated the bands from 1222 irreducible k-points. The sums over the Fermi surface are at 300 K, without spin–orbit coupling. The plasma frequency is Drude's, unscreened. All electrons are taken to have one mean free path λ, which isn't calculated. Correlations that make electrons heavier are left out."], "structure": {"cell": {"a": 4.535, "b": 13.521, "c": 6.449}, "sites": [["Zr", "2a", 0, 0, 0], ["Au", "4l", 0, 0.5, 0.2663], ["Au", "8n", 0, 0.1738, 0.2538], ["Zn", "2d", 0, 0, 0.5], ["Zn", "4i", 0, 0.3385, 0], ["Zn", "4j", 0, 0.3365, 0.5]], "relaxed_in": "r²SCAN", "starting_structure": "a calculated one from the Alexandria database"}, "values": {"plasma_frequency_eV": 5.21, "rms_fermi_velocity_1e5_m_per_s": 7.89, "resistivity_times_mean_free_path_1e-16_ohm_m2": 15.0, "lowest_plasma_frequency_eV": 3.97, "highest_plasma_frequency_eV": 5.74, "resistivity_times_mean_free_path_along_best_axis_1e-16_ohm_m2": 12.1, "resistivity_times_mean_free_path_along_worst_axis_1e-16_ohm_m2": 26.6}, "ground_state": {"method": "r²SCAN", "program": "dft", "energy_above_hull_meV_per_atom": 44, "magnetic_order": "none"}, "notes_on_the_results": {"notes": ["The plasma frequency is 5.74 eV along a, 5.72 along c and 3.97 along b, with a root mean square of 5.21. On their own k-mesh, these sums have 0.28 states per eV and atom at the Fermi level.", "The resistivity times λ is 12.1 × 10⁻¹⁶ Ω m² along a, 12.5 along c and 26.6 along b, with a harmonic mean of 15.0.", "The remaining notes are on the crystal's structure and ground state.", "The crystal's relaxation began in space group P2/m with 12 atoms in the primitive cell, and ended within 0.03 Å of the higher symmetry of space group Cmmm."]}, "run_times": {"this_property": ["r²SCAN single point with band energies, 8 runs (12 atoms, 216 k-points): from 14 s (bands at 80 k-points) to 29 s (bands at 611 k-points) on 16 vCPUs (AMD EPYC), summing to 2.8 min.", "BoltzTraP2, band interpolation and Boltzmann transport, 4 runs (12 atoms, 7 bands): from 8 s (80 irreducible k-points) to 16 s (1,222 irreducible k-points) on 4 vCPUs (AMD EPYC), summing to 46 s.", "Together these used 48 vCPU-minutes."]}}